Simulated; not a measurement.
{"formula": "BaAl4O7", "space_group": "Pnma", "property": "effective masses", "method": {"name": "r²SCAN without spin–orbit coupling or phonons, as the bare bands' conductivity masses, averaged over each edge's carriers at 300 K", "program": "The DFT code and BoltzTraP2 26.3.1", "known_error": "We have no test on bands as narrow as its holes', whose masses depend strongly on the functional, and whose real carriers often hop as small polarons, while in our tests the electrons' masses of 12 semiconductors were 8% off HSE06's."}, "notes": ["A carrier's mass is the harmonic mean over directions.", "The distance to the next band is the least at one k-point, among the states within 0.1 eV of the edge.", "Coordinates of k are in the reciprocal axes of the conventional cell.", "The remaining notes are on the crystal's structure and ground state.", "The gap in r²SCAN is typically 20 to 30% too narrow, by our tests."], "caution": "The crystal's structure or ground state is in some doubt; see the notes after the results.", "structure": {"cell": {"a": 10.265, "b": 12.895, "c": 4.898}, "sites": [["Ba", "4c", 0.1669, 0.25, 0.2266], ["Al", "8d", 0.0922, 0.6319, 0.2934], ["Al", "8d", 0.1569, 0.0016, 0.7994], ["O", "4c", 0.3384, 0.25, 0.7079], ["O", "8d", 0.0693, 0.1162, 0.8026], ["O", "8d", 0.1098, 0.6133, 0.6451], ["O", "8d", 0.19, 0.5313, 0.1449]], "relaxed_in": "r²SCAN", "starting_structure": "a calculated one from the Alexandria database"}, "values": {"electron_mass_mₑ": 0.43, "electron_masses_by_direction_mₑ": {"along b": 0.41, "along a": 0.43, "along c": 0.45}, "electron_density_of_states_mass_mₑ": 0.42, "effective_density_of_conduction_states_at_300_K_per_cm3": 6.9e+18, "conduction_bottom_at": "Γ", "distance_to_the_next_conduction_band_eV": 1.07, "hole_mass_mₑ": 9.1, "hole_masses_by_direction_mₑ": {"along c": 6.9, "along b": 7.3, "along a": 20}, "hole_density_of_states_mass_mₑ": 12, "effective_density_of_valence_states_at_300_K_per_cm3": 1.1e+21, "valence_top_at": "near k = (0.11, 0, 0.43)", "distance_to_the_next_valence_band_eV": 0.0}, "ground_state": {"method": "r²SCAN", "program": "dft", "energy_above_hull_meV_per_atom": 40, "magnetic_order": "none"}, "notes_on_the_results": {"notes": ["The remaining notes are on the crystal's structure and ground state.", "Another structure of this formula, one built by analogy with a form of SrAl₄O₇, in space group C2/c, lies 24 meV per atom below the crystal."]}, "run_times": {"this_property": ["r²SCAN single point with band energies, 6 runs (48 atoms, 16 k-points): from 13 s (bands at 24 k-points) to 71 s (bands at 320 k-points) on 16 vCPUs, summing to 4.8 min.", "r²SCAN single point with band energies (48 atoms, 16 k-points, bands at 1 k-point): 24 s on 4 vCPUs (AMD EPYC).", "BoltzTraP2, band interpolation and Boltzmann transport (48 atoms, 13 bands, 331 irreducible k-points): 9 s on 4 vCPUs (AMD EPYC).", "Together these used 78 vCPU-minutes."]}}